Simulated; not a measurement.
{"formula": "Ba3(AsO4)2", "space_group": "R-3m", "property": "point defect", "of": {"defect": "W on As's site"}, "method": {"name": "r²SCAN supercell at one k-point, searched from several starting structures in PBEsol, relaxed in VASP, given its energies by single points in our DFT code, corrected for its size, and set against HSE06's band edges", "program": "VASP 6.6.1 for the supercells' structures, with our DFT code for their energies, our DFT code for the band edges and the permittivity, and pydefect 0.10.1 for the correction", "known_error": "Twenty donors' levels were 0.15 eV from measured ones on average, but the seven deeper than 0.1 eV were 0.4 off and the worst 1.4; formation energies were 0.5 eV off for Schottky and Frenkel pairs, nearly all in halides, and a like calculation of neutral oxygen vacancies was 0.8 eV off. All those tests but the oxygen vacancies' had VASP's energies for the supercells, and not our DFT code's. The cells weren't relaxed again in our DFT code, which would usually change the energies only slightly. A capture's relaxation and emission peak are more sensitive to that."}, "notes": ["Charges from +1 to −1 were calculated, in a supercell of 52 atoms whose images lie 9.7 Å apart. There, at one mean-value k-point, away from Γ, VASP relaxed twelve defect structures with PBEsol, and then, with r²SCAN, the best at each charge that the defect held. A relaxation stops, often at its first step in the second functional, once it is predicted to gain under 4 meV more in the first or 8 meV in the second, and that gain is counted. One that runs out of steps may have up to 50 meV left. The size correction (after Kumagai and Oba) uses a static permittivity of 10 to 23 by axis.", "Where W has a partly filled d or f shell, its levels are less sure, since r²SCAN misplaces such a shell.", "Spin–orbit coupling is left out, though it is strong in the 5d shell of W, so any level or spin that involves that shell is less sure.", "The remaining notes are on the crystal's structure and ground state.", "The gap in r²SCAN is typically 20 to 30% too narrow, by our tests."], "caution": "Some of these results are doubtful; see the notes after them.", "structure": {"cell": {"a": 5.783, "c": 21.291}, "sites": [["Ba", "3a", 0, 0, 0], ["Ba", "6c", 0, 0, 0.2061], ["As", "6c", 0, 0, 0.4071], ["O", "6c", 0, 0, 0.3279], ["O", "18h", 0.1595, 0.8405, 0.5659]], "relaxed_in": "r²SCAN", "starting_structure": "a measured one from the Crystallography Open Database"}, "values": {"host_band_gap_eV": 6.28, "stable_charges": [1, 0, -1], "transition_levels": [{"charges": "+1/0", "above_valence_band_eV": 4.99, "below_conduction_band_eV": 1.29}, {"charges": "0/-1", "above_valence_band_eV": 5.23, "below_conduction_band_eV": 1.05}], "formation_energy_with_fermi_level_at_valence_band_top_eV": {"+1": -3.37, "0": 1.62, "-1": 6.86}, "formation_energy_with_fermi_level_in_mid_gap_eV": -0.22, "growth_for_these_energies": {"favours_the_defect": "most", "chemical_potentials_from_elements_at_0_K_eV": {"W": -2.65, "As": 0.0}, "in_equilibrium_with": ["elemental As", "solid Ba₃W₂O₉ from the Materials Project", "solid Ba₂WO₅ from the Materials Project"]}, "unpaired_electrons": {"+1": 0, "0": 1, "-1": 0}, "capture_of_a_carrier": {"charge_before": 0, "captures": "hole", "zero_phonon_line_eV": 4.99, "relaxation_energy_eV": 1.64, "mean_phonon_energy_meV": 61, "huang_rhys_factor": 27.0, "classical_barrier_to_nonradiative_capture_eV": 1.72, "emission_peak_if_radiative_eV": 3.35, "emission_width_at_300_K_eV": 0.82}}, "ground_state": {"method": "r²SCAN", "program": "our DFT code", "energy_above_hull_meV_per_atom": 0, "magnetic_order": "none"}, "notes_on_the_results": {"notes": ["Aligned by the mean electrostatic potential, HSE06's valence-band top lies 0.82 eV below r²SCAN's, and its conduction-band bottom 0.34 eV above r²SCAN's, whose gap is 5.12 eV with the supercell's settings. Unless it is said below, a deep level stays put while those edges move, so its depth changes by that edge's shift.", "The formation energies and levels are from single points in our DFT code with r²SCAN, at the same k-point, on the structures that VASP relaxed: the perfect cell's and the defect's at charges of +1, 0 and −1. The elements' energies are our DFT code's too, as the chemical potentials are. The structures, the spins, the orbitals that decide which states count and the relaxation that follows a capture are VASP's. So are r²SCAN's own gap and band edges above, and the energy by which the perfect crystal traps a carrier, which therefore compares only roughly with the energies here.", "At a charge of +1, it has 4 O at 1.79 Å, where As had 4 O at 1.69 Å. At a charge of 0, with one unpaired electron and 74% of the atoms' spin on one W, it has 4 O at 1.82 to 1.85 Å, where As had 4 O at 1.69 Å. At a charge of −1, it has 4 O at 1.86 to 1.91 Å, where As had 4 O at 1.69 Å, and one O atom has moved 1.1 Å off its site.", "At a charge of 0 the defect can capture a hole from the valence-band top, which frees 4.99 eV. The atoms then move, by 3.9 amu^½ Å in mass-weighted distance, and give 1.64 eV to phonons, so the emission peaks at 3.35 eV. Of that relaxation, 0.48 eV is the correction for the cell's size, mostly for the ions' polarisation beyond it. The motion and its forces are only those within the cell. By the forces that set off that motion, the phonons' mean energy is 61 meV, and so the Huang–Rhys factor is 27. That makes the band 0.74 eV wide at half its height in the cold, and 0.82 eV at 300 K. The two states' parabolas cross 1.7 eV up, which is the classical barrier to capture without light. Any error in HSE06's gap passes into these energies. Stiff modes rule the phonons' mean energy, so the Huang–Rhys factor is a lower bound. This isn't the light of a transition within W's own d or f shells, which wasn't calculated. The hole is taken from its band's edge, though by this method it first traps itself in this crystal, by 0.98 eV, which would lower the zero-phonon line by as much. In our tests in GaN, this method's emission peaks were 0.15 to 0.9 eV too low.", "O₂ is taken as no richer than at 1000 K and 1 bar, and all else is at 0 K. With the Fermi level less than 3.37 eV above the valence-band top its energy is below zero, so it would form until it had pushed the Fermi level back.", "By this method, the last electron at a charge of −1 is bound hardly more deeply, if at all, than one that traps itself in the perfect crystal, which gains 0.97 eV with its self-interaction avoided. So it may belong or pass to the host, and that charge may not be stable. Each charge's spin was chosen at a k-point that splits degenerate levels, and in PBEsol unless another came close there, so a higher one may be the true one. Only the nearest neighbours are listed, so longer bonds may be left out. HSE06 often makes so wide a gap too narrow, by a few tenths of an eV or, in the widest, by over 2 eV, so levels may lie further from one edge or both than is given, and one just inside the true gap may be missed. The edges' error also passes into the formation energies of charged states, and of those with a shallow or localised carrier."]}, "run_times": {"this_property": ["Our DFT code, r²SCAN single point, 5 runs: from 7 s (13 atoms, 4×4×4 k-mesh) to 72 s (52 atoms, 1 k-point, spin-polarised) on 4 vCPUs, summing to 2.6 min.", "Our DFT code, HSE06 single point with band energies (13 atoms, 25 k-points, bands at 1 k-point): 20 s on 16 vCPUs (AMD EPYC).", "Our DFT code, r²SCAN single point with band energies (13 atoms, 108 k-points, bands at 4 k-points): 11 s on 4 vCPUs (AMD EPYC).", "Our DFT code, r²SCAN DFPT Γ-point phonons, permittivity and Born charges with their ground state (13 atoms, 4×4×4 k-mesh, further k-points of its own for the field's response): 24 s on 16 vCPUs (AMD EPYC).", "pydefect, finite-size charge corrections, 13 runs: 2 to 3 s each on 4 vCPUs, summing to 31 s.", "Its runs, timed or not, include those on the perfect crystal, and any on an element, but not those behind its hull of competing phases."]}}